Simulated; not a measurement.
{"formula": "Sc2Rh5Ge", "space_group": "Pbam", "property": "optical response and colour of a metal", "method": {"name": "r²SCAN", "program": "dft", "known_error": "In our tests on 21 metals, its reflectance near 633 nm missed the measured one by 4 percentage points in the median, but by 19 to 28 in copper, TiN and AuAl₂, and in an earlier test by 38 in VN."}, "notes": ["The spectrum is that of independent particles, without local fields or spin–orbit coupling. The free electrons' damping isn't calculated, but taken as 0.1 eV. The transitions between bands are smeared by 0.1 eV, and their lifetimes, which would smooth peaks and dips, are left out.", "A reflectance is a flat surface's at normal incidence, and the colour is that of its mirror reflection in daylight. They and ε are means over polarisations. The film is free-standing and has that mean ε, and the sunlight is AM1.5G. The sphere is far smaller than the wavelength, and a value for a range is a mean over photon energy.", "The lowest plasmon is taken as the first energy at which ε₁ rises through zero with an ε₂ under 2, or under 5 if that zero is sharp. The strongest peak of energy loss can lie far higher. Over 8 eV ε₁ often grazes zero, so the plasmon can be many eV wide, and another zero could have counted. Its energy hasn't been tested against measurement."], "values": {"unscreened_plasma_energy_of_free_electrons_eV": 3.18, "least_unscreened_plasma_energy_over_polarisations_eV": 2.69, "polarisation_of_plasmon_and_onset": "along a", "lowest_plasmon_eV": 11.28, "interband_onset_eV": null, "reflectance_percent": {"450 nm": 57, "550 nm": 54, "633 nm": 52, "650 nm": 52}, "permittivity_at_633_nm": {"ε1": 10, "ε2": 24}, "interband_ε2": {"0.5 eV": 92, "0.75 eV": 58, "1 eV": 36, "1.25 eV": 18, "1.5 eV": 17, "2 eV": 24, "3 eV": 18, "5 eV": 11}, "colour_CIELAB": {"L*": 78, "a*": -1, "b*": -2, "C*": 2}, "sunlight_absorbed_by_an_opaque_piece_percent": 43, "daylight_through_a_10_nm_film_percent": 17, "width_of_hyperbolic_range_eV": 0.0, "absorption_of_a_small_sphere_in_water_um2_per_um3": {"400 to 700 nm": 11, "700 to 1350 nm": 5.8}, "mean_interband_ε2_from_800_to_2500_nm": 40}, "structure": {"cell": {"a": 5.448, "b": 10.718, "c": 4.05}, "sites": [["Sc", "4g", 0.1762, 0.1399, 0], ["Rh", "2b", 0, 0, 0.5], ["Rh", "4g", 0.1818, 0.3931, 0], ["Rh", "4h", 0.0727, 0.745, 0.5], ["Ge", "2d", 0, 0.5, 0.5]], "relaxed_in": "r²SCAN", "starting_structure": "a calculated one from the Alexandria database"}, "ground_state": {"method": "r²SCAN", "program": "dft", "energy_above_hull_meV_per_atom": 0, "magnetic_order": "none"}, "notes_on_the_results": {"notes": ["The free electrons' plasma energy is 3.18 eV (3.4 along a, 2.7 along b and 3.4 along c). The plasmon is given for light polarised along a, where the crystal conducts best. That polarisation's ε₁ first rises through zero at 1.33 eV, but with an ε₂ of 17 that is too damped to count as a plasmon. The lowest zero that is sharp, or has little loss, is the plasmon at 11.28 eV.", "Up to 8 eV, the mean ε₂ of the transitions between bands has a local peak of 25 at 2.4 eV. For light polarised along a, the ε₂ of the transitions between bands is already over 1 at 0.3 eV, the lowest energy that is looked at, so no onset is given. A clear window, in which it stays under 1 just above the plasmon, is looked for only where the plasmon lies under 5 eV.", "At 633 nm, depending on the polarisation, it reflects 54% along a, 53% along b and 50% along c, a contrast of 4 points.", "Between 0.5 and 5 eV, a small sphere of it in water absorbs with its most prominent peak at 1.33 eV, where its cross-section for each volume is 8.1 μm² per μm³ and ε is −0.05 + 16i for the polarisation that absorbs most. By 5 eV that cross-section has risen further, to 48. The sphere's plasmon needs ε₁ near −3.5 and a small ε₂.", "From 2.56 eV to 3.98 eV, ε₁ is negative for one polarisation and positive for another, and that is the widest of several such stretches. But to count as hyperbolic it has to be larger in size than ε₂ in both, and no such range is 0.05 eV wide. Within that stretch it comes nearest at 2.92 eV, where ε is −5.2 + 17i along a, −1.6 + 21i along b and 2.9 + 18i along c."]}, "run_times": {"this_property": ["r²SCAN single point with independent-particle optics (16 atoms, 240 k-points, 120-point k-mesh for the optics, 267 bands, k·p interpolation between the k-points): 6.1 min on 4 vCPUs (Intel Xeon)."]}}